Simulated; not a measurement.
{"layers_of": "OH", "formula": "HO", "series": "Only the coverage changes.", "face": "Mo₃Si(110)", "about": "Part of a network of reactions for the thermal atomic layer deposition of Mo3Si on itself. The slab was cut from the crystal at rev-vdW-DF2's lattice (a = 4.891 Å), and is 6.7 Å thick, with its lowest 44% of atoms held and Si outermost. In rev-vdW-DF2 it had the lowest surface energy of 15 endings of 5 low-index faces that aren't polar, each in its smallest cell, at chemical potentials midway between those of the film's equilibria with its two neighbouring solids. In rev-vdW-DF2's tests of this slab with Cl, CO and an adatom, a finer k-mesh than the energies' moved an energy of adsorption by up to 0.008 eV (0.5%), a wider cell (where the site was the same) by 0.005 eV (0.3%), and more held layers by 0.05 eV (3.1%), where the percentages are of those energies' mean size.", "method": "Plane-wave PAW DFT in our DFT code. rev-vdW-DF2 made the structures and vibrations, from starts that learned potentials proposed, and r²SCAN+rVV10, optB88-vdW and RPBE are single points on those structures. optB88-vdW is close kin to rev-vdW-DF2, so their agreement shows little. RPBE has no dispersion, so it binds large fragments too weakly, to the slab and to each other. A star marks what is adsorbed. Energies are electronic, with no zero-point energy unless they say so. PET-MAD ran with D3 dispersion. The slab is Mo48Si24, with its lowest 32 atoms held, in a cell of 1.35 nm² by 22.5 Å, with a dipole correction. Its k-mesh is 2×2 shifted for structures and 3×3 shifted for energies, which are extrapolated from a Gaussian smearing of 0.2 eV. Each energy had a search for lower electronic states. rev-vdW-DF2's also tested for a magnet, and the other methods have spin only where it found one. Each layer is the lowest that was found with every copy whole and touching the slab, and with no atom of the slab over about 1.8 Å from its site. It has to repeat with the cell, so an order that doesn't fit is missed. Copies may not come within bonding distance, of about 1.25 single bonds, except by metal, Si or B atoms, or as bare P. Nothing here tests a layer against breaking up, or against a compound of the film.", "known_errors": ["Against 9 binding energies of H, O and small molecules on Ru, Rh and Ir, derived from measurements, the mean absolute error was 0.33 eV (29% of the mean size) in rev-vdW-DF2, 0.49 (43%) in r²SCAN+rVV10, 0.33 (29%) in optB88-vdW and 0.29 (25%) in RPBE. In rev-vdW-DF2, all of them were too strong. RPBE's error is mostly that of NH₃ and two alkanes, which it binds too weakly or not at all. In rev-vdW-DF2, 7 differences between them of over 0.2 eV (0.61 on average) were 25% off, and 100% had the right sign. So rev-vdW-DF2 missed our pass mark (0.2 eV and 25%, with differences under 50% off and 85% right in sign). Trends between faces are barely tested. No measured case had a halogen, a precursor or a large ligand, or was on Mo or a compound.", "Against the 7 densest layers seen in vacuum on Ru and Rh, the mean absolute error was 0.10 of a layer (17% of the mean size) in rev-vdW-DF2, 0.14 (23%) in r²SCAN+rVV10, 0.10 (17%) in optB88-vdW and 0.08 (14%) in RPBE. Ours end where one more molecule binds by under 30 kT, partly at assumed temperatures, and Cl's and Br's were 56% and 31% too dense in rev-vdW-DF2, though slow sticking may limit the measured ones. Against 2 measured falls of binding with coverage on Ru, the mean absolute error was 0.18 eV (41% of the mean size) in rev-vdW-DF2, 0.15 (34%) in r²SCAN+rVV10, 0.18 (40%) in optB88-vdW and 0.07 (16%) in RPBE. So rev-vdW-DF2 met our pass mark (20% in the layers, and 0.2 eV and 50% in the falls). No measured case was of a large ligand, or on Mo or a compound.", "For 42 random fragments and faces, a search twice as long from another seed differed by 0.010 eV a copy on average over 216 counts (4% of their mean change with coverage), and 0.24 at worst, where no atom of the slab had moved by over 0.8 Å. Where one had, it was 0.037 eV a copy on average over 69 counts (11% of their mean change with coverage), and 0.23 at worst.", "In 54 random cases with no spin in the narrower cells, VASP's r²SCAN+rVV10 gave the changes in a copy's mean energy with coverage within 0.011 eV of this program's on average (2.4% of their mean size), and 0.05 eV at worst."], "search": "At each count the learned potential PET-MAD began 64 to 128 relaxations, of ordered and random arrangements and of changes to the lowest. Another learned potential also ranked the lowest, with short anneals. DFT relaxed up to 4 of each count, and a lower one may exist.", "reaction": "H2O(g) → OH* + 0.5 H2(g)", "how_to_read": "A further copy's energy is the mean for those added since the row before. Structures have z from the clean slab's highest atom. Distances between copies leave out H. Only the last listed copy vibrates, with everything else still, and it needn't be a typical one.", "clean_face_in_rev-vdW-DF2": {"sides_Å": [[11.98, 0.0], [-3.99, 11.3]], "repeats_of_its_smallest_cell": 4, "work_function_eV": 4.7, "highest_atoms_Å": "Mo 9.42 0.62 -2.37; Mo 5.43 3.44 -2.37; Mo -2.56 9.09 -2.37; Mo 1.44 6.27 -2.37; Mo 6.55 0.79 -2.37; Mo 2.56 3.61 -2.37; Mo 6.55 9.26 -2.37; Mo -1.44 6.44 -2.37; Mo 3.99 7.77 -1.53; Mo 0.00 10.59 -1.53; Mo 7.99 4.94 -1.53; Mo 0.00 2.12 -1.53; Mo 2.00 9.18 -1.52; Mo 2.00 0.71 -1.53; Mo 5.99 6.35 -1.53; Mo 9.98 3.53 -1.53; Mo 4.45 10.52 -0.58; Mo 4.45 2.05 -0.58; Mo 8.44 7.70 -0.58; Mo 0.45 4.88 -0.58; Mo 7.53 2.18 -0.58; Mo 3.54 5.01 -0.58; Mo 7.53 10.66 -0.58; Mo -0.45 7.83 -0.58; Si 6.04 0.06 0.00; Si 2.04 2.89 0.00; Si 6.04 8.54 0.00; Si -1.95 5.71 0.00; Si 1.95 7.00 0.00; Si -2.04 9.82 0.00; Si 5.94 4.17 0.00; Si 9.94 1.35 0.00"}, "layers": [{"copies": 1, "per_nm²": 0.7, "each_further_copy_eV": {"rev-vdW-DF2": -0.79, "r²SCAN+rVV10": -0.83, "optB88-vdW": -0.86, "RPBE": -0.53, "range": "0.33 eV, 44% of their mean size (0.07 eV without RPBE)", "signs": "agree"}, "in_rev-vdW-DF2": {"copies_by_their_bonds": {"O to 1 Si": 1}, "bonds_to_the_slab_Å": {"O–Si": "1.68"}, "mean_bader_charge_e": -0.81, "work_function_eV": 4.78, "largest_move_of_a_slab_atom_Å": 0.16, "the_last_copy's_wavenumbers_cm-1": "78 125 219 614 793 3674", "structure_Å": "O 1.83 2.59 1.80; H 1.29 1.81 2.03"}}, {"copies": 4, "per_nm²": 3.0, "each_further_copy_eV": {"rev-vdW-DF2": -0.87, "r²SCAN+rVV10": -0.91, "optB88-vdW": -0.93, "RPBE": -0.48, "range": "0.45 eV, 56% of their mean size (0.06 eV without RPBE)", "signs": "agree"}, "mean_of_all_copies_eV": {"rev-vdW-DF2": -0.85, "r²SCAN+rVV10": -0.89, "optB88-vdW": -0.91, "RPBE": -0.49}, "in_rev-vdW-DF2": {"copies_by_their_bonds": {"O to 1 Mo and 1 Si": 2, "O to 1 Si": 2}, "bonds_to_the_slab_Å": {"O–Mo": "2.33 to 2.36", "O–Si": "1.68 to 1.77"}, "to_the_nearest_other_copy_Å": "3.03 to 3.57", "mean_bader_charge_e": -0.79, "work_function_eV": 4.5, "largest_move_of_a_slab_atom_Å": 0.18, "the_last_copy_is_bonded": "O to 1 Si", "the_last_copy's_wavenumbers_cm-1": "93 130 309 613 838 3638", "structure_Å": "O 5.16 0.88 1.28; H 5.74 1.46 1.83; O 6.93 3.45 1.28; H 7.71 3.99 1.57; O -2.57 5.13 1.69; H -2.36 5.74 2.42; O -1.72 10.16 1.79; H -1.06 10.85 1.95"}}, {"copies": 8, "per_nm²": 5.9, "each_further_copy_eV": {"rev-vdW-DF2": -0.83, "r²SCAN+rVV10": -0.91, "optB88-vdW": -0.89, "RPBE": -0.37, "range": "0.54 eV, 72% of their mean size (0.08 eV without RPBE)", "signs": "agree"}, "mean_of_all_copies_eV": {"rev-vdW-DF2": -0.84, "r²SCAN+rVV10": -0.9, "optB88-vdW": -0.9, "RPBE": -0.43}, "in_rev-vdW-DF2": {"copies_by_their_bonds": {"O to 1 Mo and 1 Si": 4, "O to 1 Si": 3, "O to 1 Mo": 1}, "bonds_to_the_slab_Å": {"O–Mo": "2.06 to 2.36", "O–Si": "1.67 to 1.80"}, "to_the_nearest_other_copy_Å": "2.55 to 2.82", "mean_bader_charge_e": -0.76, "work_function_eV": 4.4, "largest_move_of_a_slab_atom_Å": 0.26, "the_last_copy_is_bonded": "O to 1 Mo and 1 Si", "the_last_copy's_wavenumbers_cm-1": "194 317 575 863 975 3184", "structure_Å": "O 10.18 2.16 1.67; H 10.16 1.59 2.46; O -1.20 8.91 1.30; H -0.47 9.36 1.77; O -2.92 6.68 1.23; H -2.31 7.26 1.74; O 1.43 3.69 1.24; H 2.20 4.26 1.60; O 6.21 4.41 1.81; H 6.81 5.13 2.05; O 2.11 7.35 1.80; H 2.73 6.64 2.11; O 3.51 5.13 1.50; H 4.32 4.79 1.94; O -1.04 4.83 1.18; H -1.26 3.91 1.49"}}, {"copies": 12, "per_nm²": 8.9, "each_further_copy_eV": {"rev-vdW-DF2": -0.98, "r²SCAN+rVV10": -1.05, "optB88-vdW": -1.04, "RPBE": -0.51, "range": "0.54 eV, 60% of their mean size (0.07 eV without RPBE)", "signs": "agree"}, "mean_of_all_copies_eV": {"rev-vdW-DF2": -0.89, "r²SCAN+rVV10": -0.95, "optB88-vdW": -0.95, "RPBE": -0.46}, "in_rev-vdW-DF2": {"copies_by_their_bonds": {"O to 1 Mo and 1 Si": 6, "O to 1 Si": 4, "O to 1 Mo": 2}, "bonds_to_the_slab_Å": {"O–Mo": "2.05 to 2.36", "O–Si": "1.68 to 1.80"}, "to_the_nearest_other_copy_Å": "2.52 to 3.36", "mean_bader_charge_e": -0.75, "work_function_eV": 4.47, "largest_move_of_a_slab_atom_Å": 0.26, "the_last_copy_is_bonded": "O to 1 Mo and 1 Si", "the_last_copy's_wavenumbers_cm-1": "186 299 577 791 955 3279", "structure_Å": "O -1.22 8.89 1.29; H -0.51 9.35 1.79; O 9.02 6.71 1.20; H 9.62 7.29 1.72; O 7.42 2.21 1.48; H 8.20 1.90 1.97; O 3.12 10.44 1.12; H 2.91 9.50 1.41; O 1.40 3.72 1.25; H 2.20 4.30 1.60; O 5.16 0.93 1.21; H 5.91 1.45 1.64; O 6.09 4.48 1.74; H 6.66 3.74 2.06; O 2.35 7.79 1.71; H 3.03 7.23 2.14; O 3.46 5.16 1.50; H 4.26 4.77 1.91; O 10.25 2.02 1.76; H 10.88 1.54 2.32; O 5.70 7.95 1.81; H 5.98 7.03 2.00; O 10.91 4.85 1.16; H 10.71 3.92 1.45"}}, {"copies": 16, "per_nm²": 11.8, "mean_of_all_copies_eV": {"rev-vdW-DF2": -0.85, "r²SCAN+rVV10": -0.93, "optB88-vdW": -0.93, "RPBE": -0.39}, "in_rev-vdW-DF2": {"copies_by_their_bonds": {"O to 1 Mo and 1 Si": 6, "O to 1 Si": 6, "O to 2 Mo and 1 Si": 3, "O to 1 Mo": 1}, "bonds_to_the_slab_Å": {"O–Mo": "2.10 to 2.32", "O–Si": "1.66 to 1.83"}, "to_the_nearest_other_copy_Å": "2.48 to 2.89", "mean_bader_charge_e": -0.78, "work_function_eV": 3.9, "largest_move_of_a_slab_atom_Å": 1.01, "the_last_copy_is_bonded": "O to 1 Mo and 1 Si", "the_last_copy's_wavenumbers_cm-1": "200 346 516 759 998 3385", "structure_Å": "O 7.72 7.78 1.37; H 7.92 7.01 1.95; O 9.07 4.95 1.84; H 8.13 4.63 1.86; O -1.05 8.97 1.19; H -0.34 9.56 1.59; O -0.84 6.00 0.98; H -0.72 5.95 1.95; O 6.34 4.18 1.68; H 5.59 4.57 2.17; O 2.35 7.64 1.79; H 1.54 7.88 2.28; O 10.45 2.14 1.73; H 9.91 2.91 2.02; O 5.92 9.51 0.89; H 5.76 9.77 1.83; O 5.32 7.24 2.03; H 4.56 6.62 1.91; O 0.87 3.51 1.13; H 0.06 2.99 1.40; O 0.71 10.80 1.95; H 0.02 11.50 2.03; O 3.64 4.91 1.56; H 2.86 5.29 2.01; O 6.13 1.39 0.86; H 6.08 1.80 1.75; O 3.26 2.34 1.24; H 3.48 3.26 1.62; O 3.12 10.34 1.13; H 3.01 9.39 1.40; O -3.28 10.35 1.19; H -3.57 9.55 1.68"}}, {"copies": 20, "per_nm²": 14.8, "mean_of_all_copies_eV": {"rev-vdW-DF2": -0.75, "r²SCAN+rVV10": -0.83, "optB88-vdW": -0.83, "RPBE": -0.24}, "in_rev-vdW-DF2": {"copies_by_their_bonds": {"O to 1 Si": 8, "O to 1 Mo and 1 Si": 6, "O to 2 Mo and 1 Si": 4, "O to 3 Mo": 1, "O to 1 Mo": 1}, "bonds_to_the_slab_Å": {"O–Mo": "2.09 to 2.42", "O–Si": "1.69 to 1.80"}, "to_the_nearest_other_copy_Å": "2.42 to 2.83", "mean_bader_charge_e": -0.78, "work_function_eV": 3.74, "largest_move_of_a_slab_atom_Å": 1.18, "the_last_copy_is_bonded": "O to 1 Si", "the_last_copy's_wavenumbers_cm-1": "182 250 491 772 926 3369", "structure_Å": "O -1.79 10.60 1.77; H -0.90 10.58 2.19; O -0.60 5.06 1.34; H -0.37 5.96 1.71; O 4.63 1.03 1.40; H 5.17 1.50 2.06; O 2.44 1.79 0.44; H 2.50 1.14 1.20; O 4.45 9.52 1.43; H 4.93 9.91 2.19; O 6.88 8.64 0.95; H 7.13 8.77 1.88; O 9.05 4.17 2.01; H 8.08 4.36 2.08; O 6.99 0.44 0.76; H 7.46 0.69 1.61; O 3.04 4.24 1.49; H 2.68 5.07 1.88; O 5.10 7.07 2.03; H 4.16 7.00 2.29; O 7.33 6.30 -0.12; H 7.11 5.91 0.78; O 7.17 11.35 1.47; H 7.89 11.84 1.93; O 0.78 2.79 2.02; H 0.35 3.54 2.48; O -1.19 2.33 0.32; H -0.52 2.61 1.04; O 6.35 4.68 1.64; H 5.74 5.38 1.98; O 8.96 1.50 2.02; H 9.01 2.50 2.14; O -0.39 7.63 1.60; H -0.25 8.48 2.07; O 1.41 9.99 1.98; H 2.00 9.21 1.91; O -2.66 6.66 1.20; H -1.84 7.14 1.58; O 2.26 7.00 1.79; H 1.35 7.15 2.15"}}, {"copies": 28, "per_nm²": 20.7, "mean_of_all_copies_eV": {"rev-vdW-DF2": -0.57, "r²SCAN+rVV10": -0.65, "optB88-vdW": -0.66, "RPBE": -0.05}, "in_rev-vdW-DF2": {"copies_by_their_bonds": {"O to 1 Si": 12, "O to 1 Mo and 1 Si": 9, "O to 2 Mo and 1 Si": 7}, "bonds_to_the_slab_Å": {"O–Mo": "2.15 to 2.50", "O–Si": "1.66 to 1.94"}, "to_the_nearest_other_copy_Å": "2.34 to 2.60", "mean_bader_charge_e": -0.78, "work_function_eV": 3.28, "largest_move_of_a_slab_atom_Å": 1.54, "the_last_copy_is_bonded": "O to 1 Si", "the_last_copy's_wavenumbers_cm-1": "202 377 461 538 992 3715", "structure_Å": "O 1.37 5.62 2.74; H 0.57 6.08 3.10; O -0.67 9.00 1.30; H -0.64 8.26 2.02; O 2.95 10.25 2.04; H 2.33 9.52 2.34; O 2.63 8.08 0.26; H 2.99 8.79 0.85; O -0.92 6.91 2.68; H -1.57 6.88 3.41; O 1.08 10.55 0.29; H 0.49 9.96 0.86; O 3.58 6.16 1.53; H 3.78 5.49 2.21; O -0.61 4.60 1.46; H 0.18 4.77 2.07; O 4.69 0.30 2.53; H 4.96 0.75 3.35; O 5.90 9.37 2.30; H 5.33 8.78 2.83; O 5.20 7.70 0.33; H 4.70 7.12 1.00; O 2.56 3.33 2.67; H 2.11 4.16 2.97; O -2.16 11.00 0.38; H -1.68 11.73 0.90; O -2.94 9.51 2.45; H -2.28 9.75 3.12; O 4.98 11.45 1.30; H 5.26 10.64 1.86; O 6.83 1.45 2.81; H 7.38 0.95 3.44; O 9.05 5.71 2.54; H 8.32 5.09 2.40; O 5.80 4.17 2.20; H 5.87 3.32 2.68; O 10.64 2.49 0.32; H 11.02 3.31 0.84; O 3.31 1.59 1.06; H 3.87 1.14 1.86; O 9.29 4.71 0.24; H 8.89 3.97 0.81; O 7.40 7.47 1.42; H 8.00 7.65 2.17; O 6.75 5.39 0.25; H 7.02 6.07 0.96; O 11.43 0.56 1.45; H 11.58 -0.15 2.11; O 1.06 2.55 0.56; H 0.63 1.88 1.16; O 8.48 2.53 1.31; H 7.80 2.26 2.05; O 10.08 1.99 3.12; H 10.91 1.73 3.54; O 1.73 8.02 2.45; H 1.55 7.71 3.35"}}], "denser_layers": "With 29 copies PET-MAD's relaxations left no such layer: two copies came within bonding distance (28 starts); one of the slab's atoms left its site (4 starts). DFT didn't try that count. So the last row is where the search ended, and a real layer may saturate before or after it.", "unevenness": "In rev-vdW-DF2 these counts lie above patches of a thinner and a denser layer: 4 (0.15 eV a cell), 8 (0.37 eV a cell). Either the copies gather into islands, or the denser layer rebuilds the face, or the cell or the search missed a lower arrangement.", "whether_the_methods_agree_on_further_copies": {"margin_eV": 0.05, "on_each_member's_sign": {"agree": 4, "disagree": 0}, "on_each_pair's_order": {"agree": 1, "disagree": 1, "too_close_to_tell": 4}}, "doubts": ["Some of these results are doubtful; see the notes after them."], "notes_on_the_results": {"doubts": ["The layer of 24 has no energy. In DFT one of the slab's atoms left its site.", "With 16, 20, 28 in the cell, atoms of the slab move by up to 1.5 Å, which the listed structures don't show. So those energies include a lifting of atoms or a rebuilding of the face, which wasn't searched for itself. They can lie several eV a cell above the lowest, so no further copy's energy is listed between such a row and the next."]}, "run_times": ["a search for a fragment's layers with the learned potential PET-MAD (136 atoms): 6,635 s on 16 vCPUs (AMD EPYC).", "anneals by molecular dynamics, and relaxations with a learned potential, and not DFT, 8 runs (74 to 128 atoms): 127 to 141 s each on one shared H100.", "relaxations with a learned potential, and not DFT, 8 runs (74 to 128 atoms): 1 to 3 s each on one shared H100.", "rev-vdW-DF2 relaxation of a slab in our DFT code, 37 runs (72 to 128 atoms): 31 to 630 s each on 16 vCPUs (AMD EPYC, Intel Xeon).", "rev-vdW-DF2 single point on a slab in our DFT code, with a search for lower electronic states, 9 runs (72 to 128 atoms): 19 to 527 s each on 16 vCPUs (AMD EPYC).", "r²SCAN+rVV10 single point on a slab in our DFT code, with a search for lower electronic states, 8 runs (72 to 128 atoms): 95 to 241 s each on 16 vCPUs (AMD EPYC).", "optB88-vdW single point on a slab in our DFT code, with a search for lower electronic states, 8 runs (72 to 128 atoms): 30 to 93 s each on 16 vCPUs (AMD EPYC).", "RPBE single point on a slab in our DFT code, with a search for lower electronic states, 8 runs (72 to 128 atoms): 39 to 53 s each on 16 vCPUs (AMD EPYC).", "rev-vdW-DF2 force constants of an adsorbate by finite differences in our DFT code, 7 runs (74 to 128 atoms): 208 to 311 s each on 16 vCPUs (AMD EPYC)."]}